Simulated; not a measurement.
{"title": "A matched pair for the selective deposition of Mo: Mo(NtBu)₂(NMe₂)₂, with no inhibitor, on TiN(100) and on Al₂O₃", "precursor": "Mo(NtBu)₂(NMe₂)₂ [bis(tert-butylimido)bis(dimethylamido)molybdenum]", "co-reactant": "H₂ [hydrogen]", "series": ["Selective deposition: each precursor, with no inhibitor, on two surfaces. The first is bare TiN(100), and the second is amorphous Al₂O₃ with 7.2 OH per nm²"], "method": "Plane-wave PAW DFT, on periodic slabs. Learned potentials quenched any glass and proposed the poses and paths, and r²SCAN+rVV10 refined the lowest, so it gives the structures, bond lengths and charges. The other functionals' energies are single points on those structures, with hybrids only where the slab has a gap. A lower pose or path may exist, and only a few sorts of first reaction were searched.", "known_errors": "Such calculations failed our test of whether they predict a measured selectivity. A kinetic rule, which we fixed beforehand, turned their energies into a call of growth on one surface, on the other, or with no selectivity. It was right for 22 of 50 published cases (44%), where always saying “no selectivity” is right for 25. Of the 25 selective cases it got 6 and had 3 backwards, and it called 9 of the other 25 selective. Where all the functionals agreed it was right for 19 of 38. On 24 further cases it got 11, as does that same guess. This tests the slabs, the energies and that rule together, and says nothing of any one energy's accuracy. The simpler comparisons of rates that are given here weren't tested themselves, and neither they nor the methods' agreement should be read as a forecast of whether or where a film grows. Each surface is one small, ideal patch, which is taken to stay as it is. A rate is that of the most reactive site that was found, however scarce, so a face with few such sites can seem as reactive as one with many. Steps, grain boundaries, dirt, later reactions, the precursor's decomposition in the gas and the growth of nuclei are left out, so a ratio of first steps' rates isn't a film's selectivity. This method's transition states missed our check against measurements: r²SCAN+rVV10 put 18 of 19, mostly of small molecules on silicon and metals, lower against the gas than experiments do, and was off by 0.38 eV on average (76% of their mean size, or 3.7 decades in a rate at 250 °C), and rev-vdW-DF2 by 0.30 eV (59%). A second check judged r²SCAN+rVV10's mean errors by pass marks that we fixed beforehand. Its measurements are mostly of small molecules, and its desorptions mostly of weakly bound ones, near 200 K. The 55 free-energy barriers to desorption from metals were 22% off, mostly too high, which passes, but is no better than guessing one value for all (rev-vdW-DF2 was 30% off, mostly too low, and misses). Without Au and Ag r²SCAN+rVV10's error is 32%, which would miss. The 31 on bare oxides and graphite were 18% off, which passes (rev-vdW-DF2 was 29% off, and misses). The 20 prefactors of desorption were 1.5 decades off, mostly too high, which only just passes, but is no better than guessing one value for all. The 16 free-energy barriers to a first reaction on metals were 26% off, mostly too low, which misses (rev-vdW-DF2 was 26% off, mostly too low, and misses). The 14 free-energy barriers to a layer's decomposition on metals were 51% off, mostly too high, which misses, and is no better than guessing one value for all (rev-vdW-DF2 was 50% off, and misses). The worst was four times too high, in a perfect layer that left its fragments no free site, and 3 more layers gave no value. The 10 chances that a precursor reacts at a collision were 4.2 decades off, too high in 8, which misses, and is no better than guessing one value for all (rev-vdW-DF2 was 4.0 decades off, too high in 8, and misses). About half of those references are our estimates from the dose that saturates a face, whereas the calculation is for its best site. The 12 chances that H₂ or CH₄ reacts at a collision with a metal were 1.6 decades off, too high in 12, which passes (rev-vdW-DF2 was 1.0 decades off, too high in 10, and passes). The 43 full layers' densities were 27% off, which misses. On metals the outcome was right for 42 of 43 molecules that react on heating, and 18 of 27 that leave whole, which misses. Another 5 of its slowest cases hadn't ended. No rate was checked for a precursor of Mo, Ru or Hf, on a native oxide, or for any precursor on a layer. The Al₂O₃ slab isn't in its lowest form. The values here count from the slab as it was prepared, unless they say otherwise.", "definitions": "Energies are electronic ones, in eV, with no zero-point term. A binding energy, a top and a reaction energy count from the surface and the molecule apart, and are negative where they lie lower. A reaction's top is its highest saddle, or what stands in for one, and its products may lie higher still. Its barrier is that top above the whole molecule's bound state, as it's given. No barrier was searched between that state and the gas or a path's start, so the desorption barrier is taken as the binding's size. A reaction's values are those of the site where its path was followed, and its product may lie lower at another. A table of the fastest reaction's rates takes each method's own fastest at each temperature. Where an earlier saddle is given, though, it does lie between the gas and the bound state, and the top is the highest after it. A star marks what is bound to the surface, and ·H a molecule or ligand that has taken up a hydrogen.", "rates": {"about": "Rates are by transition-state theory, from each named method's energies on r²SCAN+rVV10's structures, with a value for each temperature. The spread is the range of the methods' logarithms. rev-vdW-DF2 and optB88-vdW are close kin, so their agreement shows little. Gases are ideal, with their translation, rigid rotation, symmetry number and spin. Calculated vibrations are r²SCAN+rVV10's harmonic ones, of the whole molecule and of the surface's light atoms that it engages. A small imaginary one counts as real, and any under 50 cm⁻¹ is raised to that. Estimated vibrations come from a rule of ours, which turns a gas's rigid motions into soft vibrations and is fitted to calculated ones, so their prefactors are only typical ones. On 919 calculated states, most of them outside that fit, it misses the free energy's thermal part by 12% on average (about 13-fold in a rate at 280 °C), and by far more with bulky ligands, so it's shifted to match a like calculated state where there is one. Where H₂ meets a precursor's fragment, the estimate for a top or an added product is instead the median of the like calculated ones, which misses those by 7% on average. Every site is taken to cover 0.2 nm², to match the calculated one, to ignore its neighbours and to trap each molecule that strikes it while it's empty. Desorption follows from that by detailed balance. Where an earlier saddle lies between the gas and the bound molecule, desorption has to cross that too. “At once” marks a constant over kT/h, about 10¹³ s⁻¹, where this theory fails and no spread is given. A reaction's rate is how fast an unreacted site is converted for good, if that were its only reaction. A product can fall back until its by-product leaves, or until a further step uses it up, which is assumed to take a second. Only the time that a site spends unreacted is counted, so a rate can exceed that step's. An H atom that splits off an arriving molecule on a metal is assumed not to return. The rate includes the wait for a molecule, so it can't exceed the collisions, and methods that all reach that limit may still differ on the barrier. Tunnelling, other conformers and a weakly bound molecule's free gliding are left out, so the spread isn't the whole error. These are single steps on an ideal face, and not rates of growth.", "celsius": [150, 250, 350], "pressures_Pa": {"precursor": 10, "co-reactant": 100}}, "surfaces": {"TiN(100)": {"is": "bare TiN(100)", "work_function_eV": {"r²SCAN+rVV10": 2.78}}, "Al₂O₃": {"is": "amorphous Al₂O₃ with 7.2 OH per nm²", "note": "This is one patch of 1.1 nm² of one glass, whose sites differ from each other and from other patches'.", "slab's_band_edges_from_the_vacuum_eV": {"r²SCAN+rVV10": {"highest_filled": -6.72, "lowest_empty": -2.13}, "HSE06-D3(BJ)": {"highest_filled": -7.6, "lowest_empty": -1.92}}}}, "precursor_on_the_clean_surfaces": {"TiN(100)": {"cell": "1.78 nm², 160 atoms before the gas, 3×3 k-points and 510 eV", "whole_molecule": {"held_by": "4 bonds between its N and the face's Ti and 1 bond between its Mo and the face's N", "shortest_distances_Å": {"its N to the face's Ti": 1.93, "its Mo to the face's N": 2.06}, "its_most_stretched_bond": "Mo–N, by 16%", "bader_charge_of_the_bound_molecule_e": -1.49, "binding_energy_eV": {"r²SCAN+rVV10": -4.38, "rev-vdW-DF2": -3.51, "optB88-vdW": -3.94, "spread": "0.87 eV (20%)"}, "vibrations": "calculated", "desorption": {"log10_prefactor_per_second_at_250_C": 24.7, "log10_rate_constant_per_second": {"r²SCAN+rVV10": [-26.5, -16.7, -10.1], "rev-vdW-DF2": [-16.2, -8.3, -3.0], "optB88-vdW": [-21.3, -12.5, -6.5], "spread": [10.3, 8.4, 7.1]}}}, "fastest_reaction_by_r²SCAN+rVV10_at_250_C": {"equation": "Mo(NtBu)₂(NMe₂)₂ → Mo(NtBu)₂(NMe₂)* + NMe₂*", "doubts": ["Some of these results are doubtful; see the notes after them."], "sort": "scission of its Mo–NMe₂ bond", "lengths_at_its_top_Å": {"Mo–N, parting": 3.7}, "bader_charge_of_the_gas's_atoms_at_its_end_e": -1.53, "barrier_eV": {"r²SCAN+rVV10": 1.36, "rev-vdW-DF2": 1.33, "optB88-vdW": 1.32, "spread": "0.04 eV (3%)"}, "top_eV": {"r²SCAN+rVV10": -3.02, "rev-vdW-DF2": -2.18, "optB88-vdW": -2.62, "spread": "0.84 eV (28%)"}, "reaction_energy_eV": {"r²SCAN+rVV10": -4.17, "rev-vdW-DF2": -3.3, "optB88-vdW": -3.75, "spread": "0.87 eV (21%)"}, "vibrations": "calculated", "log10_prefactor_per_second_at_250_C": 13.6, "notes_on_the_results": {"doubts": ["By r²SCAN+rVV10 at 250 °C its product mostly falls back, so its rate rests on the assumed further step, and would be higher if that is quicker."]}}, "other_reactions": [{"equation": "Mo(NtBu)₂(NMe₂)₂ → C₁₂H₂₉MoN₄* + H*, by C–H scission, with the H going to the face's N", "doubts": ["Some of these results are doubtful; see the notes after them."], "r²SCAN+rVV10": {"top_eV": -2.46, "reaction_energy_eV": -2.49}, "notes_on_the_results": {"doubts": ["At 250 °C its product mostly falls back.", "Its product is only a shoulder just past the saddle, and no settled form of it was found."]}}]}, "Al₂O₃": {"cell": "2.22 nm², 222 atoms before the gas, 1×1 k-points and 540 eV", "doubts": ["Some of these results are doubtful; see the notes after them."], "whole_molecule": {"held_by": "1 bond between its N and the face's Al, 1 bond between its Mo and the face's O and 2 hydrogen bonds between its N and the face's H", "shortest_distances_Å": {"its N to the face's Al": 1.97, "its Mo to the face's O": 2.08, "its N to the face's H": 1.49}, "its_most_stretched_bond": "Mo–N, by 13%", "bader_charge_of_the_bound_molecule_e": 0.0, "binding_energy_eV": {"r²SCAN+rVV10": -1.76, "rev-vdW-DF2": -1.32, "optB88-vdW": -1.71, "HSE06-D3(BJ)": -1.75, "ωB97M-V": -1.79, "spread": "0.47 eV (27%)"}, "vibrations": "calculated", "desorption": {"log10_prefactor_per_second_at_250_C": 24.6, "log10_rate_constant_per_second": {"r²SCAN+rVV10": [4.5, 8.3, 10.9], "rev-vdW-DF2": [9.7, 12.3, 12.8], "optB88-vdW": [5.0, 8.7, 11.3], "HSE06-D3(BJ)": [4.5, 8.3, 10.9], "ωB97M-V": [4.1, 8.0, 10.7], "spread": [5.6, 4.3, 2.1]}}}, "fastest_reaction_by_r²SCAN+rVV10_at_250_C": {"equation": "O–H* + Mo(NtBu)₂(NMe₂)₂ → O–Mo(NtBu)₂(NMe₂)* + HNMe₂ (one of its paths)", "doubts": ["Some of these results are doubtful; see the notes after them."], "sort": "exchange of its NMe₂ with the face's O–H", "lengths_at_its_top_Å": {"O–H, parting": 1.17, "H–N, forming": 1.35, "Mo–O, forming": 2.63}, "barrier_eV": {"r²SCAN+rVV10": 0.57, "rev-vdW-DF2": 0.43, "optB88-vdW": 0.44, "HSE06-D3(BJ)": 0.55, "ωB97M-V": 0.54, "spread": "0.14 eV (25%)"}, "top_eV": {"r²SCAN+rVV10": -1.18, "rev-vdW-DF2": -0.89, "optB88-vdW": -1.28, "HSE06-D3(BJ)": -1.2, "ωB97M-V": -1.25, "spread": "0.39 eV (33%)"}, "reaction_energy_with_the_by_product_in_the_gas_eV": {"r²SCAN+rVV10": -0.85, "rev-vdW-DF2": -0.6, "optB88-vdW": -0.92, "HSE06-D3(BJ)": -1.03, "ωB97M-V": -0.97, "spread": "0.43 eV (51%)"}, "the_same_with_the_product_settled_to_a_lower_form_which_the_rates_do_not_use_eV": {"r²SCAN+rVV10": -1.72, "rev-vdW-DF2": -1.39, "optB88-vdW": -1.73, "HSE06-D3(BJ)": -1.85, "ωB97M-V": -1.95, "spread": "0.56 eV (33%)"}, "desorption_barrier_of_the_by_product_eV": {"r²SCAN+rVV10": 1.52, "rev-vdW-DF2": 1.4, "optB88-vdW": 1.54, "HSE06-D3(BJ)": 1.38, "ωB97M-V": 1.65, "spread": "0.27 eV (18%)"}, "vibrations": "calculated", "log10_prefactor_per_second_at_250_C": 15.0, "notes_on_the_results": {"doubts": ["Another proposed path, which might be lower, came to nothing in DFT."]}}, "other_reactions": [{"equation": "O–H* + Mo(NtBu)₂(NMe₂)₂ → O–Mo(NtBu)(NHtBu)(NMe₂)₂*", "doubts": ["Some of these results are doubtful; see the notes after them."], "r²SCAN+rVV10": {"earlier_saddle_on_the_way_to_the_bound_molecule_eV": -1.51, "top_eV": -1.74, "reaction_energy_eV": -1.77}, "notes_on_the_results": {"doubts": ["At 250 °C its product mostly falls back.", "Its product is only a shoulder just past the saddle, and no settled form of it was found.", "Its path starts from a form in which a proton has moved. The one way there that DFT traced has a saddle above the rest of its path, at about -1.51 eV in r²SCAN+rVV10. The bound molecule lies behind that too, so it counts in the rate from the gas, but not in the barrier from there. Another way might be lower."]}}, {"equation": "O–H* + Mo(NtBu)₂(NMe₂)₂ → O–Mo(NtBu)₂(NMe₂)* + HNMe₂ (one of its paths)", "doubts": ["Some of these results are doubtful; see the notes after them."], "r²SCAN+rVV10": {"reaction_energy_with_the_by_product_in_the_gas_eV": -0.19, "the_same_with_the_product_settled_to_a_lower_form_which_the_rates_do_not_use_eV": -1.03}, "notes_on_the_results": {"doubts": ["No barrier was found.", "Its rate has the by-product leave before the product takes its settled form. If the two go together, the reaction may last more readily than its rate says, by up to 2.6 decades in r²SCAN+rVV10 at 250 °C."]}}], "notes_on_the_results": {"doubts": ["One of the face's protons moved to, or well towards, another atom under the bound molecule. The binding includes that, and no barrier to it was searched for.", "D3's coefficients for Mo switch near these structures, by a step of about 0.13 eV for each such atom, so HSE06-D3(BJ)'s values are less sure."]}}}, "co_reactant_on_the_clean_surface": {"TiN(100)": {"cell": "1.16 nm², 104 atoms before the gas, 3×3 k-points and 510 eV", "whole_molecule": {"held_by": "no bond or hydrogen bond, going by distances", "shortest_distances_Å": {"its H to the face's Ti": 2.24}, "bader_charge_of_the_bound_molecule_e": -0.02, "binding_energy_eV": {"r²SCAN+rVV10": -0.18, "rev-vdW-DF2": -0.12, "optB88-vdW": -0.13, "spread": "0.06 eV (33%)"}, "vibrations": "calculated", "desorption": {"log10_rate_constant_per_second": {"r²SCAN+rVV10": ["at once", "at once", "at once"], "rev-vdW-DF2": ["at once", "at once", "at once"], "optB88-vdW": ["at once", "at once", "at once"]}}}, "fastest_reaction_by_r²SCAN+rVV10_at_250_C": {"equation": "H₂ → H* + H*, on the face's metal atoms", "doubts": ["Some of these results are doubtful; see the notes after them."], "sort": "scission of its H–H bond on the face's metal atoms", "lengths_at_its_top_Å": {"H–H, parting": 1.4}, "bader_charge_of_the_gas's_atoms_at_its_end_e": -1.01, "barrier_eV": {"r²SCAN+rVV10": 1.18, "rev-vdW-DF2": 1.27, "optB88-vdW": 1.26, "spread": "0.09 eV (8%)"}, "top_eV": {"r²SCAN+rVV10": 1.01, "rev-vdW-DF2": 1.16, "optB88-vdW": 1.13, "spread": "0.15 eV (15%)"}, "reaction_energy_eV": {"r²SCAN+rVV10": 0.34, "rev-vdW-DF2": 0.64, "optB88-vdW": 0.52, "spread": "0.30 eV (88%)"}, "vibrations": "calculated", "log10_prefactor_per_second_at_250_C": 12.2, "notes_on_the_results": {"doubts": ["By r²SCAN+rVV10 at 250 °C its H could return within a second, so its rate holds only if that H is carried off."]}}, "log10_rate_of_the_fastest_reaction_per_site_per_second": {"r²SCAN+rVV10": [-7.3, -5.1, -3.6], "rev-vdW-DF2": [-9.1, -6.6, -4.8], "optB88-vdW": [-8.8, -6.3, -4.6], "spread": [1.8, 1.5, 1.2]}, "other_reactions": [{"equation": "H₂ → H* + H*, with one H going to the face's N", "r²SCAN+rVV10": {"top_eV": 0.68, "reaction_energy_eV": 0.59}, "notes_on_the_results": {"doubts": ["At 250 °C its product mostly falls back."]}}]}}, "co_reactant_on_what_the_precursor_leaves_at_250_C": {"Al₂O₃": {"the_fragment": "It's the product of O–H* + Mo(NtBu)₂(NMe₂)₂ → O–Mo(NtBu)₂(NMe₂)* + HNMe₂. The fragment is taken as given. By r²SCAN+rVV10 at 250 °C and 10 Pa it forms at 10^4.1 s⁻¹ for each site. That first reaction has doubts of its own. An atom that is called the face's may be the fragment's.", "cell": "2.22 nm², 259 atoms before the gas, 1×1 k-points and 540 eV", "doubts": ["Some of these results are doubtful; see the notes after them."], "whole_molecule": {"held_by": "no bond or hydrogen bond, going by distances", "shortest_distances_Å": {"its H to the face's O": 2.41}, "bader_charge_of_the_bound_molecule_e": -0.01, "binding_energy_eV": {"r²SCAN+rVV10": -0.08, "rev-vdW-DF2": -0.08, "optB88-vdW": -0.1, "HSE06-D3(BJ)": -0.1, "ωB97M-V": -0.09, "spread": "0.02 eV"}, "vibrations": "calculated", "desorption": {"log10_rate_constant_per_second": {"r²SCAN+rVV10": ["at once", "at once", 13.0], "rev-vdW-DF2": ["at once", "at once", 13.1], "optB88-vdW": [12.9, 13.0, 13.0], "HSE06-D3(BJ)": [12.9, 12.9, 12.9], "ωB97M-V": ["at once", 13.0, 13.0], "spread": [null, null, 0.2]}}}, "fastest_reaction_by_r²SCAN+rVV10_at_250_C": {"equation": "Mo(NtBu)₂(NMe₂)* + H₂ → MoH(NtBu)₂* + HNMe₂", "sort": "transfer of its hydrogen to the fragment's NMe₂", "lengths_at_its_top_Å": {"H–H, parting": 0.84, "H–N, forming": 1.69, "Mo–H, forming": 1.93}, "barrier_eV": {"r²SCAN+rVV10": 1.28, "rev-vdW-DF2": 1.29, "optB88-vdW": 1.33, "HSE06-D3(BJ)": 1.49, "ωB97M-V": 1.52, "spread": "0.24 eV (19%)"}, "top_eV": {"r²SCAN+rVV10": 1.2, "rev-vdW-DF2": 1.21, "optB88-vdW": 1.23, "HSE06-D3(BJ)": 1.39, "ωB97M-V": 1.43, "spread": "0.23 eV (19%)"}, "reaction_energy_with_the_by_product_in_the_gas_eV": {"r²SCAN+rVV10": 1.35, "rev-vdW-DF2": 1.3, "optB88-vdW": 1.48, "HSE06-D3(BJ)": 1.18, "ωB97M-V": 1.29, "spread": "0.30 eV (22%)"}, "the_same_with_the_product_settled_to_a_lower_form_which_the_rates_do_not_use_eV": {"r²SCAN+rVV10": 0.94, "rev-vdW-DF2": 0.9, "optB88-vdW": 1.06, "HSE06-D3(BJ)": 0.88, "ωB97M-V": 0.91, "spread": "0.18 eV (19%)"}, "desorption_barrier_of_the_by_product_eV": {"r²SCAN+rVV10": 1.24, "rev-vdW-DF2": 1.13, "optB88-vdW": 1.29, "HSE06-D3(BJ)": 1.17, "ωB97M-V": 1.3, "spread": "0.17 eV (14%)"}, "vibrations": "calculated", "log10_prefactor_per_second_at_250_C": 10.5}, "log10_rate_of_the_fastest_reaction_per_site_per_second": {"r²SCAN+rVV10": [-11.7, -8.8, -6.8], "rev-vdW-DF2": [-11.8, -8.9, -6.9], "optB88-vdW": [-12.1, -9.1, -7.1], "HSE06-D3(BJ)": [-14.0, -10.6, -8.4], "ωB97M-V": [-14.4, -11.0, -8.7], "spread": [2.7, 2.2, 1.9]}, "other_reactions": [{"equation": "Mo(NtBu)₂(NMe₂)* + H₂ → MoH(NtBu)(NHtBu)(NMe₂)*", "r²SCAN+rVV10": {"top_eV": 1.56, "reaction_energy_eV": -0.03}}], "notes_on_the_results": {"doubts": ["D3's coefficients for Mo switch near these structures, by a step of about 0.13 eV for each such atom, so HSE06-D3(BJ)'s values are less sure."]}}}, "comparison": {"about": "These are calculated steps on ideal slabs, and no forecast of whether or where a film grows, even where the methods agree. A rule that we built on such steps called 22 of 50 published cases of selective deposition rightly (44%), where always saying “no selectivity” gets 25. What follows comes from the same states as the rates above. The precursor's uptake is how often an empty site gains it for at least a second. Where the bound molecule stays that long, every collision is assumed to count, less any that a calculated saddle before that state turns back. Otherwise it's the collisions times the chance of its likeliest reaction that leaves its central atom there. It has a range where a product can fall back or carry that atom off, or where the whole molecule, if it ignored its neighbours, would fill most sites but leaves within a second, as the further step that uses that state up takes a second or no time. Where r²SCAN+rVV10 has a by-product leave within that second, its calculated exit is the further step, and gives no range.", "log10_of_the_precursor's_uptake_on_TiN(100)_over_that_on_Al₂O₃": {"r²SCAN+rVV10": [0.0, 0.0, 0.6], "rev-vdW-DF2": [0.2, "0.3 to 1.6", "1.8 to 2.8"], "optB88-vdW": [0.0, 0.0, 0.2], "spread": [0.2, 1.6, 2.6]}, "at_250_C": "By r²SCAN+rVV10, on TiN(100) the precursor binds by 4.4 eV and stays, and is assumed to be taken up at every collision, which is an upper limit, as any barrier on its way in is left out. On Al₂O₃ the precursor is taken up by reacting (O–H* + Mo(NtBu)₂(NMe₂)₂ → O–Mo(NtBu)₂(NMe₂)* + HNMe₂ (one of its paths)), at about 10^4 s⁻¹. Its calculated uptake is within tenfold on the two by r²SCAN+rVV10 and optB88-vdW, but left undecided between the two by rev-vdW-DF2. It's over 1 s⁻¹ on both by all 3 methods."}, "run_times": {"about": "Measured hours of all the calculations that this pair draws on, most of which other records share. A card is a GPU.", "programs": ["dft", "dft", "PET-MAD-S 1.6.0", "dft-python", "simple-dftd3 1.7"], "r²SCAN+rVV10": {"core_hours": 2047.53}, "rev-vdW-DF2": {"core_hours": 99.28}, "optB88-vdW": {"core_hours": 75.64}, "HSE06-D3(BJ)": {"core_hours": 34.25, "card_hours": 0.11}, "ωB97M-V": {"core_hours": 122.29, "card_hours": 0.43}, "searches, and other runs": {"core_hours": 646.43, "card_hours": 0.23}}}